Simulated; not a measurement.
{"formula": "LaAuO", "space_group": "R-3m", "property": "relaxed structure and formation energy", "method": {"name": "r²SCAN", "program": "our DFT code", "known_error": "On oxides and halides in our tests, it missed measured formation enthalpies by 0.07 eV per atom and volumes by 1% on average. Its competing phases and elements may have used any of our builds. Put on one zero, their energies agreed within 0.13 meV per atom in nine of ten, but about one magnetic run in fifty ended in another state."}, "notes": ["A learned potential took the relaxation's first steps, and DFT finished it. No distortion of lower symmetry was looked for, except any that an order of spins or orbitals brings, so the crystal may be unstable against one.", "The values with spin–orbit coupling rest on a further run, with no atom moved. All the others leave it out. In our tests on six compounds, our DFT code and VASP differed by 0.01 eV per atom on average in the coupling's effect on the formation energy.", "The hull is built from a list of measured and predicted phases of these elements, in the same method. Most of those were relaxed by a learned potential and then loosely by DFT, which in a few left the potential's cell as it was.", "In our tests the cohesive energies of 22 transition metals missed by 0.4 eV per atom on average, and a compound carries its elements' errors in proportion.", "The formation energy is relative to double hcp La, fcc Au and O₂ molecules."], "caution": "Some of these results are doubtful; see the notes after them.", "structure": {"cell": {"a": 4.087, "c": 26.454}, "sites": [["La", "6c", 0, 0, 0.1095], ["Au", "6c", 0, 0, 0.3613], ["O", "6c", 0, 0, 0.2001]], "relaxed_in": "r²SCAN", "before_relaxation": {"source": "a calculated one from the Alexandria database", "space_group": "R-3m", "cell": {"a": 4.097, "c": 26.8}, "sites": [["La", "6c", 0, 0, 0.1102], ["Au", "6c", 0, 0, 0.3625], ["O", "6c", 0, 0, 0.1998]]}}, "values": {"formation_energy_eV_per_atom": -2.334, "energy_above_hull_meV_per_atom": 70, "cohesive_energy_eV_per_atom": 5.73, "band_gap_eV": 0.82, "gap_is_direct": false, "least_direct_gap_eV": 1.6, "density_g_per_cm3": 9.16, "volume_Å3_per_atom": 21.26, "magnetic_order": "none", "formation_energy_with_spin_orbit_eV_per_atom": -2.321, "band_gap_with_spin_orbit_eV": 0.79, "least_direct_gap_with_spin_orbit_eV": 1.53, "dimensions_of_bonding": 3, "is_polar": false, "nearest_neighbours_Å": {"La–O": 2.4, "Au–Au": 2.78}, "neighbours": {"La": "4 O (1 at 2.40 and 3 at 2.44 Å), 3 Au at 3.20 Å and 3 La at 3.84 Å", "Au": "3 Au at 2.78 Å and 3 La at 3.20 Å", "O": "4 La (1 at 2.40 and 3 at 2.44 Å) [OLa₄ tetrahedron, angles 105 to 114°]"}, "lowest_mixture_of_other_formulas": [{"formula": "La2O3", "space_group": "P-3m1", "share_of_atoms": 0.556, "formation_energy_eV_per_atom": -3.683, "structure_is_from": "the Materials Project"}, {"formula": "LaAu3", "space_group": "P2_1/m", "share_of_atoms": 0.444, "formation_energy_eV_per_atom": -0.774, "structure_is_from": "our own calculations"}], "energy_above_that_mixture_meV_per_atom": 55}, "notes_on_the_results": {"notes": ["Through its 4 O, La shares edges with 3 La, and corners with 6 La (La–O–La 114°). That count leaves out Au.", "The crystal lies 70 meV per atom above another structure of this formula, one from Alexandria in space group P4/nmm. That structure has a formation energy of −2.404 eV per atom and 20.7 Å³ per atom, and is listed with 6 atoms in its primitive cell. On its own mesh of k-points, that structure's gap is 0.5 eV in r²SCAN (a full calculation, which looks between those k-points, may find it up to 1 eV narrower, or closed).", "No moments survive from a start with parallel spins.", "The band gap is indirect, from a point near k = (0.12, 0.12, 0) to the zone-boundary point k = (0.5, 0, 0.5). The least direct gap lies at a point near k = (0.42, 0.02, 1). Here k is in the reciprocal axes of the conventional cell.", "In our tests on compounds of Rh, Ir, Pd, Pt or Au with oxygen or a halogen, so narrow a gap in r²SCAN was typically 45 to 65% narrower than HSE06's, which may itself be too wide."]}, "run_times": {"relaxation_and_ground_state": ["The learned potential PET-MAD, first guess at the structure, which DFT may not use (6 atoms): 14 s on 4 vCPUs (AMD EPYC).", "Our DFT code, r²SCAN single point, 3 runs (6 atoms): from 6 s (100 k-points) to 9 s (392 k-points) on 4 vCPUs (AMD EPYC), summing to 24 s.", "Our DFT code, r²SCAN relaxation, 2 runs (6 atoms): 10 s (100 k-points, 6 steps) and 10 s (196 k-points, 2 steps) on 4 vCPUs (AMD EPYC).", "Our DFT code, r²SCAN single point with band energies, 2 runs (6 atoms, 242 k-points): 10 s (bands at 29 k-points) and 14 s (bands at 105 k-points) on 4 vCPUs (AMD EPYC).", "Our DFT code, r²SCAN+SOC single point with band energies (6 atoms, 100 k-points, bands at 11 k-points): 14 s on 4 vCPUs (AMD EPYC).", "Together these used 6.4 vCPU-minutes."]}}